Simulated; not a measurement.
{"formula": "C16H12FeO2Se", "space_group": "P-1", "property": "refractive index and optical absorption", "method": {"name": "r²SCAN+rVV10 by independent particles, moved to HSE06's gap, without excitons, local fields, phonons or spin–orbit coupling", "program": "dft"}, "notes": ["The onsets rest on HSE06's gap, which is too narrow in such crystals, and leave out excitons, which lower a real edge and so take back much of that error, or reverse it. In our two tests, that gap lay 0.3 and 0.4 eV above the measured edge of absorption.", "Coordinates of k are in the reciprocal axes of the conventional cell."], "caution": "Some of these results are doubtful; see the notes after them.", "values": {"refractive_index_at_long_wavelengths": 1.91, "electronic_permittivity": 3.64, "refractive_index_at_589_nm": 1.99, "refractive_index_at_589_nm_by_polarisation": {"at 17° from c": 1.72, "at 38° from a": 1.87, "at 53° from b": 2.32}, "birefringence_at_long_wavelengths": 0.49, "birefringence_at_589_nm": 0.604, "abbe_number": null, "onset_of_direct_absorption_at_1_per_μm_eV": 2.76, "onset_above_band_gap_eV": 0.03, "onset_of_direct_absorption_at_10_per_μm_eV": 3.84, "direct_absorption_at_589_nm_per_μm": 0, "efficiency_of_an_ideal_solar_cell_0.5_μm_thick_by_direct_absorption_percent": 6.2}, "structure": {"cell": {"a": 6.418, "b": 8.739, "c": 12.94, "alpha": 105.72, "beta": 96.29, "gamma": 96.79}, "sites": [["Fe", "2i", 0.1962, 0.1492, 0.3442], ["H", "2i", 0.0144, 0.3585, 0.509], ["H", "2i", 0.0735, 0.1597, 0.0433], ["H", "2i", 0.0686, 0.2702, 0.948], ["H", "2i", 0.087, 0.4505, 0.3291], ["H", "2i", 0.1192, 0.6508, 0.8467], ["H", "2i", 0.188, 0.5315, 0.0957], ["H", "2i", 0.2229, 0.113, 0.9358], ["H", "2i", 0.3495, 0.2369, 0.5723], ["H", "2i", 0.3682, 0.7529, 0.5659], ["H", "2i", 0.4265, 0.8428, 0.957], ["H", "2i", 0.4677, 0.3789, 0.2836], ["H", "2i", 0.5072, 0.2764, 0.7918], ["C", "2i", 0.0278, 0.7622, 0.3129], ["C", "2i", 0.0748, 0.9123, 0.6988], ["C", "2i", 0.1158, 0.3379, 0.7458], ["C", "2i", 0.1547, 0.3499, 0.4702], ["C", "2i", 0.1711, 0.2122, 0.9934], ["C", "2i", 0.1919, 0.3959, 0.3745], ["C", "2i", 0.2643, 0.0431, 0.2211], ["C", "2i", 0.2717, 0.6112, 0.8582], ["C", "2i", 0.2906, 0.4495, 0.8103], ["C", "2i", 0.3331, 0.286, 0.5043], ["C", "2i", 0.3391, 0.4902, 0.109], ["C", "2i", 0.3574, 0.3293, 0.0617], ["C", "2i", 0.3947, 0.3604, 0.3514], ["C", "2i", 0.4451, 0.7191, 0.9203], ["C", "2i", 0.4816, 0.2906, 0.4307], ["C", "2i", 0.4895, 0.4007, 0.8278], ["O", "2i", 0.2541, 0.9495, 0.7278], ["O", "2i", 0.3057, 0.9701, 0.1399], ["Se", "2i", 0.233, 0.9138, 0.4038]], "relaxed_in": "r²SCAN+rVV10", "starting_structure": "a measured one from the Crystallography Open Database"}, "ground_state": {"method": "r²SCAN+rVV10", "program": "dft", "energy_above_hull_meV_per_atom": 271, "magnetic_order": "none"}, "notes_on_the_results": {"notes": ["The shift to HSE06's gap, of 1.08 eV, is probably set by d or f levels. It would then be false for the other transitions, and this spectrum far from the real one.", "Every transition is moved up by 1.08 eV, which makes the least direct gap 2.75 eV, as in HSE06. That is also its band gap, to within 0.02 eV.", "The transition across r²SCAN+rVV10's least direct gap, at a point near k = (0.24, 0.01, −0.57), is weak: its Kane energy 2|p|²/m is 0.05 eV, as a mean over polarisations. The first transition at that point whose mean Kane energy is 1 eV or more lies 2.65 eV higher.", "Some polarisation reaches 1 per μm at 2.75 eV, and at 4.32 eV all of them do, a spread of 1.57 eV. The first polarisation lies at 55° from b and the last at 37° from a, 89° apart. In between, the strongest absorption falls back to 0.40 per μm, at 3.40 eV.", "Up to 10 eV, the mean ε₂, smoothed by 0.1 eV, has 5 peaks, of which the lowest in energy and the most prominent are 0.31 at 3.1 eV, 5.0 at 4.2 eV, 6.4 at 6.5 eV and 2.6 at 9.0 eV.", "The mean index rises by 0.0803 from 656 to 486 nm, for an Abbe number of 12.3, which doesn't count, since the crystal absorbs at or near those wavelengths.", "Sunlight (AM1.5G) offers 3.7 mA/cm² above the band gap of 2.73 eV, of which a film 500 nm thick on a mirror, with no reflection at its front, absorbs 2.8. With only the radiative loss of a perfect absorber with that gap, a film's efficiency would be 6.2%.", "If this gap lies between the filled and the empty d levels of Fe, HSE06 may overstate it, since in pyrite it sets such levels over 1 eV farther apart than GW does (Zhang and Jiang, 2021, Front. Chem. 9, 747972). The onsets would then be too high, and the index too low.", "The remaining notes are on the crystal's structure and ground state.", "Its volume ends 8% smaller than in the measured structure from which it began. The calculation leaves out thermal and zero-point expansion.", "In our tests on crystals of molecules, so narrow a gap in r²SCAN+rVV10 was typically 40 to 50% narrower than HSE06's."], "on_the_method": {"known_error": "In our test on pyrite, in which so large a shift was set by d levels, this method put the edge of absorption over 1 eV too high."}}, "run_times": {"this_property": ["HSE06 single point with band energies (64 atoms, 18 k-points, bands at 10 k-points): 94 s on 32 vCPUs (Intel Xeon).", "r²SCAN+rVV10 single point with independent-particle optics (64 atoms, 30 k-points, 291 bands, k·p interpolation between the k-points): 60 s on 16 vCPUs (AMD EPYC).", "r²SCAN+rVV10 single point with independent-particle optics (64 atoms, 30 k-points, 1 k-point for the optics, 94 empty bands): 37 s on 16 vCPUs (AMD EPYC).", "Together these used 76 vCPU-minutes."]}}